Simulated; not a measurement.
{"formula": "Pd3Pt3Ga2", "space_group": "Pmmm", "property": "relaxed structure and formation energy", "method": {"name": "r²SCAN", "program": "our DFT code", "known_error": "On alloys and other crystals with few anions or none in our tests, it missed measured formation enthalpies by 0.05 eV per atom and volumes by 1.5% on average. Its competing phases and elements may have used any of our builds. Put on one zero, their energies agreed within 0.13 meV per atom in nine of ten, but about one magnetic run in fifty ended in another state."}, "notes": ["A learned potential took the relaxation's first steps, and DFT finished it. No distortion of lower symmetry was looked for, except any that an order of spins or orbitals brings, so the crystal may be unstable against one.", "The values with spin–orbit coupling rest on a further run, with no atom moved. All the others leave it out. In our tests on six compounds, our DFT code and VASP differed by 0.01 eV per atom on average in the coupling's effect on the formation energy.", "The hull is built from a list of measured and predicted phases of these elements, in the same method. Most of those were relaxed by a learned potential and then loosely by DFT, which in a few left the potential's cell as it was.", "In our tests the cohesive energies of 22 transition metals missed by 0.4 eV per atom on average, and a compound carries its elements' errors in proportion.", "The states at the Fermi level are averaged over about 0.1 eV.", "A label such as Pd1 counts that element's sites, in the structure's order.", "The formation energy is relative to fcc Pd (ferromagnetic in r²SCAN, unlike the real metal; the moments lower that metal by about 10 meV per Pd atom), fcc Pt and α-Ga.", "Our list of phases has no other structure of this formula, so none was compared."], "values": {"formation_energy_eV_per_atom": -0.453, "energy_above_hull_meV_per_atom": 41, "cohesive_energy_eV_per_atom": 4.83, "band_gap_eV": 0.0, "states_at_fermi_level_per_eV_per_atom": 0.87, "unenhanced_sommerfeld_coefficient_mJ_per_K2_per_mol_of_atoms": 2.05, "density_g_per_cm3": 14.66, "volume_Å3_per_atom": 14.79, "magnetic_order": "none", "formation_energy_with_spin_orbit_eV_per_atom": -0.442, "band_gap_with_spin_orbit_eV": 0.0, "states_at_fermi_level_with_spin_orbit_per_eV_per_atom": 0.76, "dimensions_of_bonding": 3, "is_polar": false, "nearest_neighbours_Å": {"Pd–Ga": 2.74, "Pd–Pd": 2.75, "Pd–Pt": 2.75, "Pt–Ga": 2.75}, "neighbours": {"Pd1": "4 Pd at 2.75 Å, 4 Pt at 2.75 Å and 4 Ga at 2.76 Å [cuboctahedron]", "Pd2": "8 Pt at 2.75 Å and 4 Ga at 2.77 Å [cuboctahedron]", "Pd3": "4 Ga at 2.74 Å, 4 Pd at 2.75 Å and 4 Pt at 2.76 Å [cuboctahedron]", "Pt1": "4 Pd at 2.75 Å, 4 Ga at 2.76 Å and 4 Pt at 2.77 Å [cuboctahedron]", "Pt2": "4 Ga at 2.75 Å, 6 Pd (4 at 2.75 and 2 at 2.76 Å) and 2 Pt at 2.77 Å [cuboctahedron]", "Ga": "6 Pd (2 at 2.74, 2 at 2.76 and 2 at 2.77 Å) and 6 Pt (4 at 2.75 and 2 at 2.76 Å) [cuboctahedron]"}, "shortest_distances_of_other_pairs_Å": {"Ga–Ga": 3.87}, "lowest_mixture_of_other_formulas": [{"formula": "Pd13Ga5", "space_group": "C2/m", "share_of_atoms": 0.491, "formation_energy_eV_per_atom": -0.558, "structure_is_from": "the Materials Project"}, {"formula": "Pt3Ga", "space_group": "P4/mbm", "share_of_atoms": 0.455, "formation_energy_eV_per_atom": -0.48, "structure_is_from": "the Materials Project"}, {"formula": "Pd3Pt5", "space_group": "R-3m", "share_of_atoms": 0.054, "formation_energy_eV_per_atom": -0.036, "structure_is_from": "Alexandria"}], "energy_above_that_mixture_meV_per_atom": 41}, "structure": {"cell": {"a": 3.868, "b": 3.901, "c": 7.839}, "sites": [["Pd", "1a", 0, 0, 0], ["Pd", "1c", 0, 0, 0.5], ["Pd", "1f", 0.5, 0.5, 0], ["Pt", "1h", 0.5, 0.5, 0.5], ["Pt", "2s", 0.5, 0, 0.2499], ["Ga", "2r", 0, 0.5, 0.2482]], "relaxed_in": "r²SCAN", "before_relaxation": {"source": "a calculated one from the Alexandria database", "space_group": "Pmmm", "cell": {"a": 3.919, "b": 3.931, "c": 7.9}, "sites": [["Pd", "1a", 0, 0, 0], ["Pd", "1c", 0, 0, 0.5], ["Pd", "1f", 0.5, 0.5, 0], ["Pt", "1h", 0.5, 0.5, 0.5], ["Pt", "2s", 0.5, 0, 0.25], ["Ga", "2r", 0, 0.5, 0.2485]]}}, "notes_on_the_results": {"notes": ["No lower state came from starting with parallel or opposed spins."]}, "run_times": {"relaxation_and_ground_state": ["The learned potential PET-MAD, first guess at the structure, which DFT may not use (8 atoms): 12 s on 4 vCPUs (AMD EPYC).", "Our DFT code, r²SCAN single point, 20 runs (8 atoms): from 11 s (294 k-points, light settings) to 30 s (294 k-points, spin-polarised, light settings) on 4 vCPUs (AMD EPYC), summing to 6.2 min.", "Our DFT code, r²SCAN single point, 2 runs (16 atoms, spin-polarised, light settings): 15 s (150 k-points) and 21 s (160 k-points) on 16 vCPUs (AMD EPYC).", "Our DFT code, r²SCAN relaxation, 2 runs (8 atoms, 5 steps): 9 s (320 k-points) and 13 s (800 k-points) on 16 vCPUs (AMD EPYC).", "Our DFT code, r²SCAN single point with band energies (8 atoms, 392 k-points, bands at 330 k-points): 10 s on 16 vCPUs (AMD EPYC).", "Our DFT code, r²SCAN single point with density of states (8 atoms, 144 k-points, 1,152-point k-mesh for the density of states): 23 s on 4 vCPUs (AMD EPYC).", "Our DFT code, r²SCAN+SOC single point with density of states (8 atoms, 144 k-points, 1,152-point k-mesh for the density of states): 17 s on 16 vCPUs (AMD EPYC).", "Together these used 50 vCPU-minutes."]}}